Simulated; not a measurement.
{"formula": "Hg(ClO3)(OH)", "space_group": "Pbcm", "property": "effective masses", "method": {"name": "r²SCAN+rVV10 without spin–orbit coupling or phonons, as the bare bands' conductivity masses, averaged over each edge's carriers at 300 K", "program": "The DFT code and BoltzTraP2 26.3.1", "known_error": "We have no test on bands as narrow as its holes', whose masses depend strongly on the functional, and whose real carriers often hop as small polarons, while in our tests the electrons' masses of 12 semiconductors were 8% off HSE06's."}, "notes": ["A carrier's mass is the harmonic mean over directions.", "The distance to the next band is the least at one k-point, among the states within 0.1 eV of the edge.", "Spin–orbit coupling on its heavy atoms can change the masses markedly.", "Coordinates of k are in the reciprocal axes of the conventional cell.", "The remaining notes are on the crystal's structure and ground state.", "The gap in r²SCAN+rVV10 is typically 20 to 30% too narrow, by our tests."], "caution": "Some of these results are doubtful; see the notes after them.", "structure": {"cell": {"a": 4.641, "b": 11.287, "c": 7.166}, "sites": [["Hg", "4c", 0.0648, 0.25, 0], ["H", "4d", 0.0403, 0.5884, 0.25], ["Cl", "4d", 0.4965, 0.4412, 0.25], ["O", "4d", 0.0801, 0.1605, 0.25], ["O", "4d", 0.1701, 0.4468, 0.25], ["O", "8e", 0.4278, 0.6299, 0.5817]], "relaxed_in": "r²SCAN+rVV10", "starting_structure": "a measured one from the Crystallography Open Database"}, "values": {"electron_mass_mₑ": 1.1, "electron_masses_by_direction_mₑ": {"along c": 0.56, "along b": 1.5, "along a": 4.3}, "electron_density_of_states_mass_mₑ": 1.8, "effective_density_of_conduction_states_at_300_K_per_cm3": 5.9e+19, "conduction_bottom_at": "Γ", "distance_to_the_next_conduction_band_eV": 0.15, "hole_mass_mₑ": 3.5, "hole_masses_by_direction_mₑ": {"along c": 2.2, "along b": 3.5, "along a": 8.1}, "hole_density_of_states_mass_mₑ": 8.7, "effective_density_of_valence_states_at_300_K_per_cm3": 6.5e+20, "valence_top_at": "near k = (0.2, 0, 0.39)", "distance_to_the_next_valence_band_eV": 0.0}, "ground_state": {"method": "r²SCAN+rVV10", "program": "dft", "energy_above_hull_meV_per_atom": 131, "magnetic_order": "none"}, "notes_on_the_results": {"notes": ["A check of the slopes at some points suggests that the interpolation makes the holes about 7% too light."]}, "run_times": {"this_property": ["r²SCAN+rVV10 single point with band energies, 6 runs (28 atoms, 30 k-points): from 8 s (bands at 24 k-points) to 29 s (bands at 320 k-points) on 16 vCPUs, summing to 2.0 min.", "r²SCAN+rVV10 single point with band energies (28 atoms, 30 k-points, bands at 2 k-points): 12 s on 4 vCPUs (AMD EPYC).", "BoltzTraP2, band interpolation and Boltzmann transport (28 atoms, 8 bands, 491 irreducible k-points): 23 s on 4 vCPUs (AMD EPYC).", "Together these used 35 vCPU-minutes."]}}